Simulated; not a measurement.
{"formula": "GdNi", "space_group": "Cmcm", "property": "relaxed structure and ground state", "method": {"name": "rev-vdW-DF2", "program": "VASP 6.6.1", "in_general": "The crystal is relaxed with density functional theory in VASP, a plane-wave PAW code, using rev-vdW-DF2, a nonlocal van der Waals functional, with spin. DFT starts from a learned potential's guess (PET-MAD or PET-OMat) where that lies near the starting structure, and from the starting structure too where the guess goes far. A few collinear magnetic orders are tried wherever a moment survives, and the relaxation keeps the starting symmetry unless such an order lowers it. All this is at 0 K, for perfectly ordered crystals, without zero-point energy, spin–orbit coupling or a Hubbard U. VASP gives the energies, forces and stresses, and our own optimiser moves the atoms and the cell, with the stress corrected for the finite cutoff."}, "structure": {"cell": {"a": 3.717, "b": 10.255, "c": 4.209}, "sites": [["Gd", "4c", 0, 0.1385, 0.25], ["Ni", "4c", 0, 0.4252, 0.25]], "relaxed_in": "rev-vdW-DF2", "starting_structure": "a measured one from the Crystallography Open Database", "before_relaxation": {"space_group": "Cmcm", "cell": {"a": 3.778, "b": 10.365, "c": 4.221}, "sites": [["Gd", "4c", 0, 0.14, 0.25], ["Ni", "4c", 0, 0.428, 0.25]]}}, "values": {"volume_Å3_per_atom": 20.06, "density_g_per_cm3": 8.94, "formation_energy_eV_per_atom": -0.445, "band_gap_eV": 0.0, "magnetic_order": "antiferromagnetic", "net_spin_moment_μB_per_formula_unit": 0.0, "largest_atomic_spin_moment_μB": 6.97}, "measured": ["Measured at an unlisted temperature: a = 3.778 Å, b = 10.365 Å and c = 4.221 Å (Blanco et al., Journal of Physics: Condensed Matter 4, 8233, 1992; COD 1539780). The relaxed volume is 2.9% smaller. In the measured cell, the relaxed fractional coordinates put every atom within 0.03 Å of its measured place."], "notes_on_the_results": {"notes": ["Relaxed GdNi: space group Cmcm, 4 atoms in the primitive cell, 20.06 Å³ per atom, 8.94 g/cm³", "Neighbours: Gd has 7 Ni (2 at 2.87, 4 at 2.88 and 1 at 2.94 Å) and 8 Gd (2 at 3.54, 4 at 3.62 and 2 at 3.72 Å). Ni has 2 Ni at 2.60 Å (108° apart) and 7 Gd (2 at 2.87, 4 at 2.88 and 1 at 2.94 Å).", "Formation energy: −0.445 eV per atom, from hcp Gd (space group P6_3/mmc, antiferromagnetic in rev-vdW-DF2, unlike the real metal) and ferromagnetic fcc Ni (space group Fm-3m).", "Magnetism: undecided, since the lowest states are too close to rank with confidence. One has a net moment of 7.2 μB per formula unit, and the results here are for another, which is antiferromagnetic, with no net moment. Spins are opposed in all of the Gd–Gd pairs at 3.54 Å and in half at 3.62 Å. The spins form (110) layers 1.0 to 2.5 Å apart, two up and two down. The moments within atomic spheres, whose radii are about 0.4 of each atom's shortest bond and so grow with it, are Gd ±6.97 μB.", "This is the lowest state found from nine collinear starts. On the structure relaxed from parallel spins, rougher runs with fewer k-points give the states these energies in meV per Gd, by the share of Gd–Gd pairs that are opposed: this order (all at 3.52 Å, half at 3.62 Å and all at 3.72 Å), −4.5; half at 3.52 Å, half at 3.62 Å and all at 3.72 Å, −2.3; none at 3.52 Å, all at 3.62 Å and none at 3.72 Å, −0.2; all at 3.52 Å, all at 3.62 Å and none at 3.72 Å, −0.1; parallel, 0. With each relaxed and with the full k-points, this state lies 3.5 meV per Gd below parallel spins. The list leaves out further states, from +0.6 up.", "Band gap (rev-vdW-DF2): none, so it is a metal. The density of states at the Fermi level, averaged over about 0.1 eV, is 0.74 per eV per atom."]}, "run_times": {"this_calculation": ["VASP, rev-vdW-DF2 single point, 13 runs (spin-polarised): from 55 s (4 atoms, 75 k-points, light settings) to 59 min (8 atoms, 720 k-points) on 16 vCPUs, summing to 2.1 h.", "The learned potential PET-OMat, finite-difference Hessian to precondition DFT's relaxation, 3 runs: from 7 s (4 atoms) to 8 s (8 atoms) on 4 vCPUs (Intel Xeon), summing to 23 s.", "VASP, rev-vdW-DF2 relaxation, 3 runs (spin-polarised): from 14 min (4 atoms, 240 k-points, 7 steps) to 95 min (8 atoms, 720 k-points, 3 steps) on 16 vCPUs, summing to 2.2 h.", "VASP, rev-vdW-DF2 single point with band energies (8 atoms, 720 k-points, bands at 216 k-points, spin-polarised): 52 min on 16 vCPUs (Intel Xeon).", "Together these used 83 vCPU-hours."]}}